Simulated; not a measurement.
{"formula": "Pb2ScPaO6", "space_group": "C2/m", "property": "refractive index and optical absorption", "method": {"name": "r²SCAN by independent particles, moved to HSE06's gap, without excitons, local fields, phonons or spin–orbit coupling", "program": "dft", "known_error": "In our tests on 54 crystals with direct gaps over 1.2 eV, it missed the refractive index measured below the gap by 3% on average, while Abbe numbers were about a quarter too high, and absorption near the edge was often only half the measured."}, "notes": ["The onsets share the error of HSE06's gap. In our three tests on gaps that end in an empty f level, HSE06 without spin–orbit coupling lay 0 to 1.1 eV above the measured optical gap.", "Coordinates of k are in the reciprocal axes of the conventional cell.", "The remaining notes are on the crystal's structure and ground state.", "Few compounds of Pa have been made, so a missing competing phase is likelier than usual.", "Where empty 5f levels set the gap, that in r²SCAN can be far narrower than a hybrid functional's, and we haven't tested it against measurement.", "With spin–orbit coupling a gap in r²SCAN is usually too narrow, so it needn't be nearer the real one than the gap without."], "caution": "Some of these results are doubtful; see the notes after them.", "values": {"refractive_index_at_long_wavelengths": 2.33, "electronic_permittivity": 5.41, "refractive_index_at_589_nm": 2.42, "refractive_index_at_589_nm_by_polarisation": {"at 4° from c": 2.39, "along b": 2.4, "nearly perpendicular to the bc plane": 2.47}, "birefringence_at_long_wavelengths": 0.063, "birefringence_at_589_nm": 0.08, "abbe_number": 19, "onset_of_direct_absorption_at_1_per_μm_eV": 3.14, "onset_above_band_gap_eV": 0.2, "onset_of_direct_absorption_at_10_per_μm_eV": 4.3, "direct_absorption_at_589_nm_per_μm": 0, "efficiency_of_an_ideal_solar_cell_0.5_μm_thick_by_direct_absorption_percent": 2.9}, "structure": {"cell": {"a": 10.106, "b": 5.938, "c": 6.091, "beta": 125.39}, "sites": [["Pb", "4i", 0.2548, 0, 0.7924], ["Sc", "2a", 0, 0, 0], ["Pa", "2d", 0, 0.5, 0.5], ["O", "4i", 0.2495, 0, 0.328], ["O", "8j", 0.0566, 0.2471, 0.8136]], "relaxed_in": "r²SCAN", "starting_structure": "a calculated one from the Alexandria database"}, "ground_state": {"method": "r²SCAN", "program": "dft", "energy_above_hull_meV_per_atom": 66, "magnetic_order": "none"}, "notes_on_the_results": {"notes": ["Every transition is moved up by 0.65 eV, which makes the least direct gap 3.01 eV, as in HSE06. The band gap in HSE06 is 2.93 eV, and without phonons nothing is absorbed between the two.", "The transition across r²SCAN's least direct gap, at the zone-boundary point k = (1, 0, 0), is allowed: its Kane energy 2|p|²/m is 1.61 eV, as a mean over polarisations.", "Some polarisation reaches 1 per μm at 3.03 eV, and at 3.80 eV all of them do, a spread of 0.77 eV. The first polarisation lies nearly perpendicular to the bc plane and the last at 10° from c, 85° apart.", "Up to 10 eV, the mean ε₂, smoothed by 0.1 eV, has a peak of 8.7 at 7.0 eV.", "Sunlight (AM1.5G) offers 2.3 mA/cm² above the band gap of 2.93 eV, of which a film 500 nm thick on a mirror, with no reflection at its front, absorbs 1.2 by direct transitions. With only the radiative loss of a perfect absorber with that gap, a film's efficiency would be 2.9%.", "If p, d or f levels of Pb and Pa form a band edge, spin–orbit coupling mixes them, which can shrink the spread between polarisations. r²SCAN misplaces the f levels of Pa, so the transitions from or to them are unreliable.", "Spin–orbit coupling, which is left out, narrows the least direct gap by 0.30 eV, and may move the onsets by as much. The Abbe number would be lower, with the edge so near to blue light. A solar cell's efficiency could be far from this one."]}, "run_times": {"this_property": ["HSE06 single point with band energies (10 atoms, 4×4×4 k-mesh, bands at 1 k-point): 34 s on 16 vCPUs (Intel Xeon).", "r²SCAN single point with independent-particle optics (10 atoms, 5×5×5 k-mesh, 93 bands, k·p interpolation between the k-points): 94 s on 4 vCPUs (Intel Xeon).", "r²SCAN single point with independent-particle optics (10 atoms, 5×5×5 k-mesh, 1 k-point for the optics, 33 empty bands): 33 s on 4 vCPUs (Intel Xeon).", "Together these used 18 vCPU-minutes."]}}